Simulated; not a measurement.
{"fragment": "H2", "formula": "H2", "covered_by": "C*, 4 in the cell, or 3.9 a nm²", "face": "Ir(111)", "about": "Part of a network of reactions for the thermal atomic layer deposition of Ir on itself. The slab was cut from the crystal at rev-vdW-DF2's lattice (a = 3.859 Å), and is 11.1 Å thick, with its lowest 67% of atoms held. In rev-vdW-DF2's tests of this slab with Cl, CO and an adatom, a finer k-mesh than the energies' moved an energy of adsorption by up to 0.02 eV (1.0%), a wider cell (where the site was the same) by 0.05 eV (2.3%), and more held layers by 0.06 eV (2.9%), where the percentages are of those energies' mean size.", "method": "Plane-wave PAW DFT in our DFT code. rev-vdW-DF2 made the structures and vibrations, from starts that learned potentials proposed, and r²SCAN+rVV10, optB88-vdW and RPBE are single points on those structures. optB88-vdW is close kin to rev-vdW-DF2, so their agreement shows little. RPBE has no dispersion, so it binds large fragments too weakly, to the slab and to each other. A star marks what is adsorbed. Energies are electronic, with no zero-point energy unless they say so. PET-MAD ran with D3 dispersion. The slab is Ir96, with its lowest 64 atoms held, in a cell of 1.03 nm² by 27.5 Å, with a dipole correction. Its k-mesh is 2×2 shifted for structures and 3×3 shifted for energies, which are extrapolated from a Gaussian smearing of 0.2 eV. Each energy had a search for lower electronic states. rev-vdW-DF2's also tested for a magnet, and the other methods have spin only where it found one. In a bond or a structure the slab's atoms are marked (s) and the layer's (l), and z is from the slab's highest atom under the layer alone. Atoms count as bonded within 1.22 times the sum of their covalent radii plus 0.1 Å, and hollows of different stacking aren't told apart. Wavenumbers are with the slab held still, so by the reduced mass the stretch of a bond to one of its atoms is too low, by up to about half where that atom is much the lighter. The layer is held still too, so the stretch of a heavy atom's bond to one of its light atoms can be several times too low. The layer's copies are spectators, and whatever the equation names is added to them. Every structure has that same count, which stay whole on the slab but are arranged anew, and its energy is taken against the layer alone, as its own search arranged it, which needn't be the lowest way. What is added can squeeze the spectators into the rest of a small cell, which can cost more than on a wide face at this coverage. Only a metal atom that is added, bare or in a complex, may bond to spectators, and not if one of its ligands is their like. Any other bond to one counts as another species, and so as another step. Whether such a layer would form, or last at a process's temperature, isn't tested here.", "the_layer_alone_in_rev-vdW-DF2": {"copies_by_their_bonds": {"C to 3 Ir": 4}}, "known_errors": ["Against 9 binding energies of H, O and small molecules on Ru, Rh and Ir, derived from measurements, the mean absolute error was 0.33 eV (29% of the mean size) in rev-vdW-DF2, 0.49 (43%) in r²SCAN+rVV10, 0.33 (29%) in optB88-vdW and 0.29 (25%) in RPBE. In rev-vdW-DF2, all of them were too strong. RPBE's error is mostly that of NH₃ and two alkanes, which it binds too weakly or not at all. In rev-vdW-DF2, 7 differences between them of over 0.2 eV (0.61 on average) were 25% off, and 100% had the right sign. So rev-vdW-DF2 missed our pass mark (0.2 eV and 25%, with differences under 50% off and 85% right in sign). Trends between faces are barely tested. No measured case had a halogen, a precursor or a large ligand, or was on Mo or a compound.", "That check is of clean faces. Among spectators only two values were checked, water's binding among O on Ru and CO's barrier to burning among O on Rh (with 0.44 of a layer, against the measured 0.5), and the mean absolute error was 0.18 eV (20% of the mean size) in rev-vdW-DF2, 0.33 (37%) in r²SCAN+rVV10, 0.18 (21%) in optB88-vdW and 0.27 (30%) in RPBE. These are too few for a pass.", "A lower arrangement may exist. A fragment that is no step's reactant has seldom had such a start.", "Of 161 random states and tops on covered faces, a search twice as long from another seed found one lower by over 0.1 eV for 29 (18%), by 1.12 eV at most, and only a higher one for 25. It found one for 1 of the 2 that had none.", "In 14 random cases with no spin in the narrower cells, VASP's r²SCAN+rVV10 gave the saddles' heights over their two ends within 0.008 eV of this program's on average (1.0% of their mean size), and 0.04 eV at worst."], "search": "The learned potential PET-MAD relaxed 56 starts, and then 32 changes to the lowest. The starts brought the free molecule down onto the layer or into a hole in it, or took its poses from the clean face, so a lower form may lie behind a barrier. Some were set aside, as it left the surface (8 starts). Another learned potential relaxed the lowest again. DFT relaxed 4 of the proposed structures.", "reaction": "H2(g) → H2*", "its_energy_eV": {"covered": {"rev-vdW-DF2": -0.04, "r²SCAN+rVV10": -0.04, "optB88-vdW": -0.06, "RPBE": 0.01, "range": "0.07 eV, of values near zero (0.02 eV without RPBE)", "signs": "too near zero to tell"}, "clean": {"rev-vdW-DF2": -0.05, "r²SCAN+rVV10": -0.06, "optB88-vdW": -0.06, "RPBE": 0.02}}, "entrance": "PET-MAD pressed the molecule through the layer onto the slab and lifted it off in several ways, and DFT relaxed only the highest point of the lowest one or two, with the height of its centre held and springs that keep its bonds from stretching far, which can raise it. A point whose layer then moved by over 0.8 Å is passed over, so the easiest way in may be lower. It lay 2.3 Å from the slab, and at -0.06 eV against the free molecule in rev-vdW-DF2. So no clear barrier over the gas was seen, but the potential may hide one further in.", "in_rev-vdW-DF2": {"bonded": "it lies clear of the slab", "bonded_on_the_clean_face": "no bond to the slab", "bonds_to_the_slab_Å": "none, and the nearest contact is 3.80 Å", "own_bonds_Å": {"H1–H2": 0.75}, "bader_charge_e": -0.01, "bader_charges_e": {"H1": -0.0, "H2": -0.0}, "work_function_eV": {"the_layer_alone": 5.92, "with_it": 5.92}, "wavenumbers_cm-1": "55 69 88 110 133 4288", "to_the_nearest_spectators_Å": ["H1–C(l) 3.37", "H2–C(l) 3.40", "H1–C(l) 6.27"], "structure_Å": "H1 0.00 0.00 3.74; H2 0.65 -0.37 3.82; C(l) -1.83 0.87 1.05; C(l) 2.26 -1.50 1.05; C(l) 0.90 5.59 1.05"}, "doubts": ["Some of these results are doubtful; see the notes after them."], "notes_on_the_results": {"doubts": ["In rev-vdW-DF2 2 of 4 starts of H2* didn't stay as they were. The lowest of those became 2 H*, 0.51 eV below the given state, which may be short-lived."]}, "run_times": ["a search for a fragment's layers with the learned potential PET-MAD (116 atoms): 1,825 s on 16 vCPUs (AMD EPYC).", "anneals by molecular dynamics, and relaxations with a learned potential, and not DFT (100 atoms): 67 s on one shared H100.", "relaxations with a learned potential, and not DFT, 2 runs (100 to 102 atoms): 1 s each on one shared H100.", "rev-vdW-DF2 relaxation of a slab in our DFT code, 8 runs (100 to 102 atoms): 61 to 394 s each on 16 vCPUs (AMD EPYC).", "rev-vdW-DF2 single point on a slab in our DFT code, with a search for lower electronic states, 4 runs (100 to 102 atoms): 84 to 677 s each on 16 vCPUs (AMD EPYC).", "a search for a fragment's poses with the learned potential PET-MAD (98 atoms): 132 s on 16 vCPUs (AMD EPYC).", "a search for a fragment's poses among spectators with the learned potential PET-MAD, 2 runs (102 atoms): 201 to 300 s each on 16 vCPUs (AMD EPYC).", "r²SCAN+rVV10 single point on a slab in our DFT code, with a search for lower electronic states, 3 runs (100 to 102 atoms): 222 to 323 s each on 16 vCPUs (AMD EPYC).", "optB88-vdW single point on a slab in our DFT code, with a search for lower electronic states, 3 runs (100 to 102 atoms): 59 to 266 s each on 16 vCPUs (AMD EPYC, Intel Xeon).", "RPBE single point on a slab in our DFT code, with a search for lower electronic states, 3 runs (100 to 102 atoms): 48 to 135 s each on 16 vCPUs (AMD EPYC, Intel Xeon).", "rev-vdW-DF2 force constants of an adsorbate by finite differences in our DFT code (102 atoms): 267 s on 16 vCPUs (AMD EPYC).", "rev-vdW-DF2 relaxation with a molecule's height held in our DFT code, with the learned potential PET-MAD choosing the steps, 2 runs (102 atoms): 245 to 264 s each on 16 vCPUs (AMD EPYC)."]}